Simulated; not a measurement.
{"formula": "K2VCl4F2", "space_group": "C2/m", "property": "magnetic ground state among collinear orders", "method": {"name": "r²SCAN+U (U = 1 eV on V)", "program": "dft", "known_error": "On oxides and halides with a U in our tests, it told rightly whether a magnet has a net moment or is an antiferromagnet in 158 of 184, missed measured ordered moments by 0.3 μB on average, and gave an order to 10 of 11 that really have none. Its competing phases and elements may have used any of our builds. Put on one zero, their energies agreed within 0.13 meV per atom in nine of ten, but about one magnetic run in fifty ended in another state."}, "notes": ["The moments are spins alone, and a site's is that within a sphere whose radius is about 0.4 of its atom's shortest bond.", "In our tests on five chlorides and bromides, the gap in r²SCAN with a U was up to 1.5 eV too narrow. We have tested no fluoride, whose gap may be several eV too narrow.", "A U can give moments to a compound with one d electron that really has none, as it does the metal SrVO₃, and VO₂, whose ions really pair."], "caution": "Some of these results are doubtful; see the notes after them.", "structure": {"cell": {"a": 10.791, "b": 6.967, "c": 5.384, "beta": 98.48}, "sites": [["K", "4i", 0.3373, 0, 0.6901], ["V", "2a", 0, 0, 0], ["Cl", "8j", 0.1, 0.2426, 0.7973], ["F", "4i", 0.128, 0, 0.2493]], "relaxed_in": "r²SCAN+U (U = 1 eV on V)", "starting_structure": "a calculated one from the Alexandria database"}, "values": {"magnetic_order": "antiferromagnetic", "kind_of_order_is_decided_in_this_method": true, "net_moment_μB_per_formula_unit": 0.0, "site_moments_μB": {"V": [0.75, -0.75], "F": [0.03, -0.03]}, "list_of_orders": [{"order": "the ground state's order (spins opposed in none of the V–V pairs at 5.38 Å and half at 6.42 Å)", "energy_meV_per_magnetic_atom": -0.7}, {"order": "spins opposed in all of the V–V pairs at 5.38 Å and half at 6.42 Å", "energy_meV_per_magnetic_atom": -0.5}, {"order": "spins opposed in none of the V–V pairs at 5.38 Å and all at 6.42 Å", "energy_meV_per_magnetic_atom": 0.0}, {"order": "parallel spins", "energy_meV_per_magnetic_atom": 0}]}, "ground_state": {"method": "r²SCAN+U", "program": "dft", "energy_above_hull_meV_per_atom": 14}, "notes_on_the_results": {"notes": ["By their coarse meshes of k-points, the list's energies can be several meV off.", "The lowest orders that were compared lie within 1 meV per magnetic atom of each other, so in this method the crystal would order only below about 10 K, if at all, unless other pairs of spins couple more strongly.", "The crystal lies 14 meV per atom above another structure of this formula, one from our own calculations in space group C2/m too but with its atoms arranged differently.", "Spins are parallel out to 5.38 Å, and opposed in half of the V–V pairs at 6.42 Å and in all at 6.97 Å. The spins form alternating (110) layers, 5.8 Å apart.", "This is the lowest state found from seven collinear starts. The list's distances and energies, per V, are from rougher runs with fewer k-points, on the structure relaxed from parallel spins. With the full k-points, and relaxed only where that promised a gain, this state lies 0.7 meV per V below parallel spins. Relaxing this order promised next to no gain, so its structure is the one to which the parallel start relaxed. The list leaves out further states, from +0.2 up.", "The electrons with a U may settle in several states, and this is the lowest that a search found in this cell."]}}